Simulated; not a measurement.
{"formula": "PdS", "space_group": "P4_2/m", "property": "relaxed structure and ground state", "method": {"name": "PBEsol", "program": "dft", "in_general": "The crystal is relaxed with density functional theory in a plane-wave PAW code, using PBEsol, a GGA functional, with spin. DFT starts from a learned potential's guess (PET-MAD or PET-OMat) where that lies near the starting structure, and from the starting structure too where the guess goes far. A few collinear magnetic orders are tried wherever a moment survives, and the relaxation keeps the starting symmetry unless such an order lowers it. All this is at 0 K, for perfectly ordered crystals, without zero-point energy, spin–orbit coupling, a Hubbard U or long-range dispersion forces."}, "structure": {"cell": {"a": 6.403, "c": 6.579}, "sites": [["Pd", "2c", 0, 0.5, 0], ["Pd", "2e", 0, 0, 0.25], ["Pd", "4j", 0.471, 0.258, 0], ["S", "8k", 0.1945, 0.3068, 0.2279]], "relaxed_in": "PBEsol", "starting_structure": "a measured one from the Crystallography Open Database", "before_relaxation": {"space_group": "P4_2/m", "cell": {"a": 6.429, "c": 6.611}, "sites": [["Pd", "2c", 0, 0.5, 0], ["Pd", "2e", 0, 0, 0.25], ["Pd", "4j", 0.4678, 0.2571, 0], ["S", "8k", 0.1936, 0.3075, 0.229]]}}, "values": {"volume_Å3_per_atom": 16.86, "density_g_per_cm3": 6.82, "formation_energy_eV_per_atom": -0.441, "band_gap_eV": 0.0, "magnetic_order": "none"}, "measured": ["Measured at an unlisted temperature: a = 6.429 Å and c = 6.611 Å (Brese et al., Acta Crystallographica C, 1985; COD 9013399). The relaxed volume is 1.3% smaller. In the measured cell, the relaxed fractional coordinates put every atom within 0.03 Å of its measured place."], "notes_on_the_results": {"notes": ["Relaxed PdS: space group P4_2/m, 16 atoms in the primitive cell, 16.86 Å³ per atom, 6.82 g/cm³", "Neighbours: Pd1 has 8 S (4 at 2.31 and 4 at 3.30 Å) [PdS₄ square, angles 81 to 99°]. Pd2 has 4 S at 2.33 Å [PdS₄ square]. Pd3 has 4 S (2 at 2.32 and 2 at 2.34 Å) [PdS₄ square, angles 80 to 101°]. S has 5 Pd (4 at 2.31 to 2.34 and 1 at 3.30 Å). The shortest Pd–Pd distance is 3.12 Å.", "Formation energy: −0.441 eV per atom, from fcc Pd (space group Fm-3m) and orthorhombic S₈ (space group Fddd).", "Magnetism: no moments. No lower state came from starting with parallel spins.", "Band gap (PBEsol): none, or under 0.05 eV, as the valence and conduction bands touch or nearly do. They are at most 0.04 eV apart, and the search goes no further. The density of states at the Fermi level, averaged over about 0.1 eV, is under 0.02 per eV per atom."]}, "run_times": {"this_calculation": ["PBEsol single point, 5 runs (16 atoms): from 7 s (128 k-points, light settings) to 14 s (320 k-points) on 4 vCPUs (AMD EPYC), summing to 52 s.", "PBEsol relaxation (16 atoms, 128 k-points, 8 steps): 15 s on 16 vCPUs (Intel Xeon).", "PBEsol single point with band energies, 2 runs (16 atoms, 180 k-points): 14 s (bands at 123 k-points) and 33 s (bands at 411 k-points) on 16 vCPUs (AMD EPYC).", "PBEsol single point with band energies (16 atoms, 180 k-points, bands at 12 k-points): 9 s on 4 vCPUs (AMD EPYC).", "Together these used 21 vCPU-minutes."]}}